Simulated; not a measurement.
{"formula": "FePd12Bi3", "space_group": "P4/mmm", "property": "relaxed structure and formation energy", "method": {"name": "r²SCAN", "program": "dft", "known_error": "On magnetic metals in our tests, it missed measured formation enthalpies by 0.08 eV per atom and volumes by 2% on average. Its competing phases and elements may have used any of our builds. Put on one zero, their energies agreed within 0.13 meV per atom in nine of ten, but about one magnetic run in fifty ended in another state."}, "notes": ["A learned potential took the relaxation's first steps, and DFT finished it. No distortion of lower symmetry was looked for, except any that an order of spins or orbitals brings, so the crystal may be unstable against one.", "The values with spin–orbit coupling rest on a further run, with no atom moved and the spins started along c. All the others leave it out. In our tests on four compounds of Pb, formation energies lay 0.12 eV per atom below measured enthalpies on average without the coupling, and 0.03 below with it.", "The hull is built from a list of measured and predicted phases of these elements, in the same method. Most of those were relaxed by a learned potential and then loosely by DFT, which in a few left the potential's cell as it was.", "In our tests the cohesive energies of 22 transition metals missed by 0.4 eV per atom on average, and a compound carries its elements' errors in proportion.", "Without spin–orbit coupling, which lowers free atoms of Tl, Pb, Bi and Po, the cohesive energy is too high.", "The states at the Fermi level are averaged over about 0.1 eV.", "A label such as Pd1 counts that element's sites, in the structure's order.", "Our list of phases has no other structure of this formula, so none was compared.", "r²SCAN puts the magnetic metals Cr, Fe and Co too low in energy beside many of their compounds, so one that has been made can seem unstable, most of all where that element is among its competing phases. In our tests, the formation energies of CoSb, Co₂P, Zr₂Co, HfCo₂, FeGe, FeSi and Cr₃Si lay about 0.1 to 0.2 eV per atom above measured ones, but those of Pt's alloys with Cr or Fe (CrPt₃, FePt, FePt₃ and Fe₃Pt) lay about as far below.", "r²SCAN can give a metal moments that are too large, or that the real one lacks, and can choose the wrong order."], "caution": "Some of these results are doubtful; see the notes after them.", "structure": {"cell": {"a": 4.053, "c": 16.096}, "sites": [["Fe", "1a", 0, 0, 0], ["Pd", "1c", 0.5, 0.5, 0], ["Pd", "1d", 0.5, 0.5, 0.5], ["Pd", "2h", 0.5, 0.5, 0.2462], ["Pd", "4i", 0, 0.5, 0.112], ["Pd", "4i", 0, 0.5, 0.3717], ["Bi", "1b", 0, 0, 0.5], ["Bi", "2g", 0, 0, 0.2372]], "relaxed_in": "r²SCAN", "before_relaxation": {"source": "a calculated one from the Alexandria database", "space_group": "P4/mmm", "cell": {"a": 4.084, "c": 16.265}, "sites": [["Fe", "1a", 0, 0, 0], ["Pd", "1c", 0.5, 0.5, 0], ["Pd", "1d", 0.5, 0.5, 0.5], ["Pd", "2h", 0.5, 0.5, 0.2459], ["Pd", "4i", 0, 0.5, 0.1121], ["Pd", "4i", 0, 0.5, 0.3715], ["Bi", "1b", 0, 0, 0.5], ["Bi", "2g", 0, 0, 0.2376]]}}, "values": {"formation_energy_eV_per_atom": -0.204, "energy_above_hull_meV_per_atom": 16, "cohesive_energy_eV_per_atom": 4.0, "band_gap_eV": 0.0, "states_at_fermi_level_per_eV_per_atom": 0.45, "unenhanced_sommerfeld_coefficient_mJ_per_K2_per_mol_of_atoms": 1.06, "density_g_per_cm3": 12.31, "volume_Å3_per_atom": 16.53, "magnetic_order": "ferromagnetic", "kind_of_order_is_decided_in_this_method": false, "net_moment_μB_per_formula_unit": 4.13, "formation_energy_with_spin_orbit_eV_per_atom": -0.163, "band_gap_with_spin_orbit_eV": 0.0, "states_at_fermi_level_with_spin_orbit_per_eV_per_atom": 0.47, "dimensions_of_bonding": 3, "is_polar": false, "nearest_neighbours_Å": {"Fe–Pd": 2.71, "Pd–Pd": 2.71, "Pd–Bi": 2.86}, "neighbours": {"Fe": "12 Pd (8 at 2.71 and 4 at 2.87 Å) [cuboctahedron]", "Pd1": "8 Pd at 2.71 Å and 4 Fe at 2.87 Å [cuboctahedron]", "Pd2 and Pd3": "4 Bi at 2.87 Å and 8 Pd at 2.86 to 2.96 Å [cuboctahedron]", "Pd4": "2 Fe at 2.71 Å, 8 Pd (2 at 2.71, 4 at 2.87 and 2 at 2.96 Å) and 2 Bi at 2.86 Å [cuboctahedron]", "Pd5": "8 Pd (2 at 2.86, 4 at 2.87 and 2 at 2.89 Å) and 4 Bi (2 at 2.89 and 2 at 2.97 Å) [cuboctahedron]", "Bi1 and Bi2": "12 Pd at 2.86 to 2.97 Å [cuboctahedron]"}, "shortest_distances_of_other_pairs_Å": {"Fe–Bi": 3.82}, "lowest_mixture_of_other_formulas": [{"formula": "Pd3Bi", "space_group": "Pmma", "share_of_atoms": 0.5, "formation_energy_eV_per_atom": -0.239, "structure_is_from": "the Materials Project"}, {"formula": "Fe2Pd7", "space_group": "Fmmm", "share_of_atoms": 0.281, "formation_energy_eV_per_atom": -0.157, "structure_is_by_analogy": true}, {"formula": "Pd5Bi2", "space_group": "C2/m", "share_of_atoms": 0.219, "formation_energy_eV_per_atom": -0.256, "structure_is_from": "the Materials Project"}], "energy_above_that_mixture_meV_per_atom": 16}, "notes_on_the_results": {"notes": ["The formation energy is relative to ferromagnetic bcc Fe, fcc Pd (ferromagnetic in r²SCAN, unlike the real metal; the moments lower that metal by about 10 meV per Pd atom) and rhombohedral Bi.", "The magnetic order is undecided, since the lowest states are too close to rank with confidence."]}, "run_times": {"relaxation_and_ground_state": ["The learned potential PET-OMat, first guess at the structure, which DFT may not use (16 atoms): 8 s on 4 vCPUs (AMD EPYC).", "r²SCAN single point, 2 runs (16 atoms): 13 s (32 k-points, spin-polarised) and 13 s (196 k-points, light settings) on 4 vCPUs (AMD EPYC).", "r²SCAN single point, 12 runs (spin-polarised): from 11 s (16 atoms, 196 k-points, light settings) to 3.0 min (64 atoms, 64 k-points, light settings) on 16 vCPUs (AMD EPYC), summing to 10 min.", "r²SCAN relaxation (16 atoms, 243 k-points, spin-polarised, 5 steps): 30 s on 16 vCPUs (AMD EPYC).", "r²SCAN single point with band energies (16 atoms, 1,024 k-points, bands at 103 k-points, spin-polarised): 71 s on 16 vCPUs (AMD EPYC).", "r²SCAN single point with density of states (16 atoms, 98 k-points, 784-point k-mesh for the density of states, spin-polarised): 30 s on 16 vCPUs (AMD EPYC).", "r²SCAN+SOC single point with density of states (16 atoms, 98 k-points, 784-point k-mesh for the density of states): 1.8 min on 16 vCPUs (AMD EPYC).", "Together these used 3.9 vCPU-hours."]}}